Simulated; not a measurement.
{"property": "migration barrier of a dopant or an impurity", "host": "ZnS", "host_structure": "zinc-blende", "guest": "Ga", "defect": "interstitial Ga", "charge": 1, "unpaired_electrons": 0, "choice_of_charge": "A rough first look in r²SCAN tried the charges +3 and +1. This one was taken as the lowest of those over part of the gap. It needn't be the stable one at a given Fermi level.", "definition": "The highest point of the lowest path that was found on which the guest can travel without end in at least one direction, counted from the defect's lowest form (a form is a relaxed local minimum), at a fixed charge and spin. As for diffusion in equilibrium, the path needn't pass through that form, though a guest that starts there has to get out of it first. The guest may take a host atom's site while that atom stays beside it (within 3.3 Å for the lowest form, unless the path has a lower one, and about 4.7 Å on the way, or 0.3 Å more in the larger cell). It leaves out the energy to form the defect, and any trapping at others.", "method": "Plane-wave PAW DFT in our DFT code, on the host's r²SCAN lattice, with the supercell fixed and all atoms free. Forms were relaxed from many starts and joined by climbing-image elastic bands, in r²SCAN at 420 eV, in 64 sites with 2×2×2 k-points. The search then went on from its low forms and hops in 216 sites with one mean-value k-point. In all it took 46 relaxations and 20 bands in r²SCAN. r²SCAN's barrier is from single points on the deciding structures, at 520 eV with 2×2×2 k-points. HSE06's adds to each of those the change from r²SCAN to HSE06 in the 64-site cell, where both relaxed the forms and the bands. HSE06 had no search of its own. The barrier has no spin polarisation. Single points at 420 eV, with the searches' k-points, then tested the lowest form and the highest saddle against r²SCAN's triplet and, if that lay under 2.5 eV above, against a start with opposite spins. Warnings about magnetism can come from those. A charged cell has a uniform background, and no correction, which would nearly cancel in a barrier. There is no zero-point, thermal, spin–orbit or added dispersion term.", "known_errors": "Against measured barriers of interstitials, r²SCAN missed 13 in covalent semiconductors, mostly silicon, by 0.11 eV on average (at worst 0.75 too low); 5 of H, Li and He in TiO₂, SnO₂ and In₂O₃ by 0.42 eV on average (at worst 1.15 too low); and 10 loosely measured ones, most in nitrides, by 0.43 eV on average (at worst 1.15 too low). HSE06 did about as well. None was of a halogen or in HfO₂, ZrO₂ or Al₂O₃, and a measured barrier can include trapping or be along a harder direction. The search can miss a lower form or path. A second one, with other random starts and twice the effort, moved 3 of 97 barriers by over 0.1 eV. VASP, on the same structures, came within 0.02 eV of 18 r²SCAN barriers of closed-shell defects in hosts with a gap, on average, and 0.11 at worst.", "migration_barrier_eV": {"r2SCAN": 0.35, "HSE06": 0.34}, "r2SCAN_barrier_is_for_travel": "in all three dimensions", "directions": {"about": "These are r²SCAN's as relaxed, and those by extent count from form A. Directions and planes are in the conventional cell, and stand for their equivalents, which together may span more dimensions than one path does. All but the lowest had a lighter search, and so are upper bounds.", "r2SCAN_barriers_by_extent_of_travel_eV": {"in all three dimensions": 0.35}}, "path": {"about": "Structures and energies here are r²SCAN's as relaxed, before the final single points, and energies count from form A. A letter stands for all of a form's copies by symmetry, and a hop may be taken either way. Up to five of the lowest forms are listed, with those on the path. Other atoms than those named may lie well off their sites.", "forms": {"A": {"r2SCAN_energy_eV": 0.0, "is": "Ga between the sites. Nearest to the guest are 4 Zn at 2.54 to 2.55 Å and 6 S at 2.76 to 2.80 Å."}, "B": {"r2SCAN_energy_eV": 0.34, "is": "Ga between the sites. Nearest to the guest are 1 S at 2.23 Å and 1 Zn at 2.38 Å."}, "C": {"r2SCAN_energy_eV": 0.36, "is": "Ga on a site of Zn, with a displaced Zn atom 2.3 Å from it. Nearest to the guest are 1 Zn at 2.31 Å and 3 S at 2.35 to 2.40 Å."}, "D": {"r2SCAN_energy_eV": 0.49, "is": "Ga between the sites. Nearest to the guest are 4 S at 2.53 Å and 6 Zn at 2.82 to 2.83 Å."}, "E": {"r2SCAN_energy_eV": 0.51, "is": "Ga 0.5 Å from a site of Zn, with a displaced Zn atom 2.4 Å from it. Nearest to the guest are 1 Zn at 2.37 Å and 4 S at 2.46 to 2.57 Å."}}, "hops": [{"hop": 1, "between": ["A", "B"], "largest_moves": "Ga by 2.0 Å and S by 1.0 Å", "r2SCAN_energies_along_it_eV": [0.0, 0.07, 0.11, 0.2, 0.31, 0.35, 0.35], "is_the_highest": true}], "a_sequence_of_hops_that_repeats": [1, 1], "at_the_highest_saddle": "Nearest to the guest are 1 S at 2.21 Å and 1 Zn at 2.37 Å."}, "r2SCAN_as_relaxed_by_sites_in_the_supercell_eV": {"64": 0.46, "216": 0.35, "64, for the larger cell's form and saddle": 0.46}, "structures": {"about": "The cells are the host's r²SCAN ones. The atoms are those within 4.5 Å of the guest, in Å from it, as r²SCAN relaxed them. The saddle needn't lie beside the lowest form.", "space_group": "F-43m (216)", "conventional_cell_ang": [[5.389, 0.0, 0.0], [0.0, 5.389, 0.0], [0.0, 0.0, 5.389]], "supercell_ang": [[0.0, -16.167, 0.0], [-16.167, 0.0, 0.0], [0.0, 0.0, -16.167]], "lowest_form": ["Ga 0.00 0.00 0.00", "Zn 1.47 -1.47 -1.46", "Zn -1.48 1.48 -1.44", "Zn -1.48 -1.45 1.48", "Zn 1.45 1.48 1.49", "S -0.01 0.01 -2.76", "S 2.77 0.01 0.01", "S -0.01 -2.77 0.01", "S -0.01 2.79 0.01", "S -2.79 0.01 0.01", "S -0.01 0.01 2.80"], "highest_saddle": ["Ga 0.00 0.00 0.00", "S 1.70 0.20 1.39", "Zn -0.75 -1.99 -1.06", "S -1.56 2.18 0.73", "Zn -0.24 1.19 2.49", "Zn 2.70 1.15 -0.58", "S -1.94 -0.42 -2.29", "S 1.04 2.20 -1.91", "Zn -3.06 0.91 -0.70", "Zn -0.35 0.92 -3.38", "S -1.70 -3.13 0.70", "Zn -0.26 3.66 -0.60", "S 1.02 -3.09 -2.00", "S -1.61 -0.38 3.45", "Zn 2.58 -1.79 2.27", "Zn -2.98 -1.72 2.06", "S 3.77 -0.38 -1.93", "S -4.34 -0.39 0.72", "Zn 2.39 -1.71 -3.30"]}, "warnings_in_any_run_including_those_set_aside": {"cutoff_below_recommended": "The cutoff of 420 eV is below the recommended 500 eV.", "neb_end_point": "The last end point is at least 0.222 eV higher than another geometry on the same side of the energy maximum, so the barrier from this end point is underestimated.", "lost_moment": "An atom or the cell lost its initial magnetic moment."}, "run_times": ["a first look at one charge, with several r²SCAN relaxations side by side, in our DFT code (65 atoms): 380 s on 16 vCPUs (AMD EPYC).", "a stretch of the search, which is many r²SCAN relaxations and elastic bands, in our DFT code, 2 runs (65 to 217 atoms): 1,867 to 4,907 s each on 16 vCPUs (AMD EPYC).", "r²SCAN single point, in our DFT code, 2 runs (65 atoms): 44 to 46 s each on 16 vCPUs (AMD EPYC).", "r²SCAN single point, at the higher cutoff and on the finer mesh, in our DFT code, 2 runs (217 atoms): 265 to 297 s each on 16 vCPUs (AMD EPYC).", "relaxations in r²SCAN and then in HSE06, in our DFT code (65 atoms): 172 s on 16 vCPUs (AMD EPYC).", "elastic bands in r²SCAN and then in HSE06, with their ends' relaxations, in our DFT code (65 atoms): 704 s on 16 vCPUs (AMD EPYC).", "HSE06 single point, in our DFT code (65 atoms): 139 s on 16 vCPUs (AMD EPYC).", "r²SCAN single points that test a closed shell against spin-polarised states, in our DFT code (217 atoms): 678 s on 16 vCPUs (AMD EPYC).", "r²SCAN and HSE06 single points that test a closed shell against spin-polarised states, in our DFT code, 2 runs (65 atoms): 838 to 866 s each on 16 vCPUs (AMD EPYC)."]}